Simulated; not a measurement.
{"formula": "ZrCu4ZnAl2", "space_group": "R-3m", "property": "relaxed structure and formation energy", "method": {"name": "r²SCAN", "program": "dft", "known_error": "On alloys and other crystals with few anions or none in our tests, it missed measured formation enthalpies by 0.05 eV per atom and volumes by 1.5% on average. Its competing phases and elements may have used any of our builds. Put on one zero, their energies agreed within 0.13 meV per atom in nine of ten, but about one magnetic run in fifty ended in another state."}, "notes": ["A learned potential took the relaxation's first steps, and DFT finished it. No distortion of lower symmetry was looked for, except any that an order of spins or orbitals brings, so the crystal may be unstable against one.", "The hull is built from a list of measured and predicted phases of these elements, in the same method. Most of those were relaxed by a learned potential and then loosely by DFT, which in a few left the potential's cell as it was.", "In our tests the cohesive energies of 22 transition metals missed by 0.4 eV per atom on average, and a compound carries its elements' errors in proportion.", "The states at the Fermi level are averaged over about 0.1 eV.", "A label such as Cu1 counts that element's sites, in the structure's order.", "Our list of phases has no other structure of this formula, so none was compared."], "structure": {"cell": {"a": 4.134, "c": 22.791}, "sites": [["Zr", "3a", 0, 0, 0], ["Cu", "6c", 0, 0, 0.1287], ["Cu", "6c", 0, 0, 0.3932], ["Zn", "3b", 0, 0, 0.5], ["Al", "6c", 0, 0, 0.248]], "relaxed_in": "r²SCAN", "before_relaxation": {"source": "a calculated one from the Alexandria database", "space_group": "R-3m", "cell": {"a": 4.175, "c": 23.037}, "sites": [["Zr", "3a", 0, 0, 0], ["Cu", "6c", 0, 0, 0.1284], ["Cu", "6c", 0, 0, 0.3923], ["Zn", "3b", 0, 0, 0.5], ["Al", "6c", 0, 0, 0.2492]]}}, "values": {"formation_energy_eV_per_atom": -0.254, "energy_above_hull_meV_per_atom": 73, "cohesive_energy_eV_per_atom": 3.99, "band_gap_eV": 0.0, "states_at_fermi_level_per_eV_per_atom": 0.37, "unenhanced_sommerfeld_coefficient_mJ_per_K2_per_mol_of_atoms": 0.86, "density_g_per_cm3": 6.86, "volume_Å3_per_atom": 14.06, "magnetic_order": "none", "dimensions_of_bonding": 3, "is_polar": false, "nearest_neighbours_Å": {"Cu–Zn": 2.43, "Cu–Al": 2.46, "Zr–Cu": 2.75}, "neighbours": {"Zr": "8 Cu (6 at 2.75 and 2 at 2.93 Å) and 6 Al at 3.08 Å", "Cu1": "3 Zn at 2.54 Å, 4 Al (3 at 2.58 and 1 at 2.72 Å), 6 Cu (3 at 2.86 and 3 at 2.95 Å) and 1 Zr at 2.93 Å", "Cu2": "1 Zn at 2.43 Å, 3 Al at 2.46 Å, 3 Zr at 2.75 Å and 3 Cu at 2.86 Å", "Zn": "8 Cu (2 at 2.43 and 6 at 2.54 Å) [cube]", "Al": "7 Cu (3 at 2.46, 3 at 2.58 and 1 at 2.72 Å), 3 Zn at 3.02 Å and 3 Zr at 3.08 Å"}, "lowest_mixture_of_other_formulas": [{"formula": "Zr6Cu16Al7", "space_group": "Fm-3m", "share_of_atoms": 0.511, "formation_energy_eV_per_atom": -0.39, "structure_is_from": "the Materials Project"}, {"formula": "ZrCu6Al6", "space_group": "Immm", "share_of_atoms": 0.251, "formation_energy_eV_per_atom": -0.373, "structure_is_from": "Alexandria"}, {"formula": "Cu5Zn8", "space_group": "I-43m", "share_of_atoms": 0.203, "formation_energy_eV_per_atom": -0.126, "structure_is_from": "the Materials Project"}, {"formula": "Cu9Al4", "space_group": "P-43m", "share_of_atoms": 0.035, "formation_energy_eV_per_atom": -0.23, "structure_is_from": "the Materials Project"}], "energy_above_that_mixture_meV_per_atom": 73}, "notes_on_the_results": {"notes": ["The formation energy is relative to ω-Zr (lower in r²SCAN than its usual form), fcc Cu, hcp Zn and fcc Al.", "No lower state came from starting with parallel or opposed spins."]}, "run_times": {"relaxation_and_ground_state": ["The learned potential PET-MAD, first guess at the structure, which DFT may not use (8 atoms): 11 s on 4 vCPUs (Intel Xeon).", "r²SCAN single point, 8 runs: from 12 s (8 atoms, 392 k-points, light settings) to 26 s (16 atoms, 169 k-points, spin-polarised, light settings) on 4 vCPUs (Intel Xeon), summing to 2.4 min.", "r²SCAN single point, 2 runs (16 atoms, 196 k-points, spin-polarised, light settings): 25 to 28 s each on 16 vCPUs (Intel Xeon).", "r²SCAN relaxation (8 atoms, 392 k-points, 6 steps): 27 s on 4 vCPUs (Intel Xeon).", "r²SCAN relaxation (8 atoms, 864 k-points, 6 steps): 22 s on 16 vCPUs (Intel Xeon).", "r²SCAN single point with band energies (8 atoms, 400 k-points, bands at 213 k-points): 12 s on 16 vCPUs (Intel Xeon).", "Together these used 35 vCPU-minutes."]}}